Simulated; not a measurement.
{"formula": "V2Al3", "space_group": "P4/m", "property": "orbital make-up of the electronic states", "method": {"name": "r²SCAN, with Löwdin's projections of the states", "program": "our DFT code", "known_error": "In our tests on 61 crystals, our DFT code and VASP agreed within 0.05 eV on a centre and 1 point on a share nine times in ten, but another choice of orbitals often changes a share by 10 to 60% of itself, and typically moves a centre by 0.1 eV, or by 0.3 for an early metal's d and 0.7 for a metal's p."}, "notes": ["Our DFT code projects the states on free atoms' orbitals, made orthogonal by Löwdin's method, and our own script averages over energy, so counts and shares are approximate.", "A shell's centre is the mean energy of the middle 80% of its filled states, over all its element's atoms, and its marks are the means around their 10% and 90% points. Its count includes its share of the bonds, so a formally empty shell has one too.", "Energies are from the Fermi level, and states are counted down to −17 eV. A shell may have gaps between its marks, so its centre is a mean and needn't be a level. Weight in a distant band can pull a mark far out, and the centre too.", "Densities of states are of both spins, and are converged to about 5%, except beside narrow peaks and in dips. Those at the Fermi level are averaged over about 0.1 eV, so beside a steep edge they take in its tail.", "The rest of the states lies in shells that aren't named, such as most elements' outer s, or in no orbital, as between the atoms. Most metals' empty p shells aren't projected on, so their neighbours' counts and shares take in part of that weight."], "structure": {"cell": {"a": 6.038, "c": 3.908}, "sites": [["V", "4j", 0.199, 0.3831, 0], ["Al", "1a", 0, 0, 0], ["Al", "1d", 0.5, 0.5, 0.5], ["Al", "4k", 0.1017, 0.6887, 0.5]], "relaxed_in": "r²SCAN", "starting_structure": "a calculated one from the Open Quantum Materials Database"}, "values": {"filled_shells": {"V 3d": {"electrons_per_atom": 4.1, "centre_eV": -1.73, "lower_mark_eV": -4.1, "upper_mark_eV": -0.4}, "Al 3p": {"electrons_per_atom": 2.3, "centre_eV": -3.93, "lower_mark_eV": -7.9, "upper_mark_eV": -1.3}}, "states_at_the_fermi_level_per_eV_per_atom": 0.65, "mean_states_per_eV_per_atom_in_ranges_from_the_fermi_level": {"−1.5 to 0 eV": 0.64, "−0.3 to 0 eV": 0.61, "0 to 0.3 eV": 0.63, "0 to 1.5 eV": 0.99}, "shares_at_the_fermi_level_percent": {"V 3d": 80, "Al 3p": 12, "the rest": 7}, "states_at_the_fermi_level_per_eV_per_atom_of_its_element": {"V 3d": 1.31, "Al 3p": 0.13}}, "ground_state": {"method": "r²SCAN", "program": "our DFT code", "energy_above_hull_meV_per_atom": 82, "magnetic_order": "none"}, "notes_on_the_results": {"notes": ["Within 1.5 eV of the Fermi level the density of states, per eV and atom and averaged over about 0.1 eV, is highest (1.33) at +1.25 eV. Within 1.5 eV of the Fermi level it is lowest (0.45) at −0.45 eV.", "The remaining notes are on the crystal's structure and ground state.", "Another structure of this formula, one from Alexandria in space group C2/m, lies 14 meV per atom below the crystal."]}, "run_times": {"this_property": ["Our DFT code, r²SCAN single point with density of states (10 atoms, 324 k-points, 2,057-point k-mesh for the density of states): 17 s on 16 vCPUs (Intel Xeon)."]}}